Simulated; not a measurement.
{"formula": "CuInHfS4", "space_group": "Imma", "property": "point defect", "of": {"defect": "Hf on In's site"}, "method": {"name": "r²SCAN supercell at one k-point, searched from several starting structures in PBEsol, corrected for its size, and set against HSE06's band edges", "program": "VASP 6.6.1, with our DFT code for the band edges and the permittivity, and pydefect 0.10.1 for the correction"}, "notes": ["Only the nearest neighbours are listed, so longer bonds may be left out.", "The remaining notes are on the crystal's structure and ground state.", "r²SCAN puts Cu's and Ag's filled d levels too high, so such a compound's gap is typically 0.6 to 1.1 eV too narrow, and can close."], "caution": "Some of these results are doubtful; see the notes after them.", "values": {"host_band_gap_eV": 1.3, "stable_charges": [1, 0], "further_charges_may_be_stable": true, "transition_levels": [{"charges": "+1/0", "above_valence_band_eV": 1.29, "below_conduction_band_eV": 0.01, "kind": "shallow donor"}], "formation_energy_with_fermi_level_at_valence_band_top_eV": {"+1": -1.28, "0": 0.01}, "formation_energy_with_fermi_level_in_mid_gap_eV": -0.63, "growth_for_these_energies": {"favours_the_defect": "most", "chemical_potentials_from_elements_at_0_K_eV": {"Hf": -3.1, "In": -0.25}, "in_equilibrium_with": ["the phases into which the crystal would decompose, in its place", "elemental Cu", "solid HfS₂ from the Materials Project", "solid CuInS₂ from the Materials Project"]}, "opposite_growth": {"chemical_potentials_from_elements_at_0_K_eV": {"Hf": -5.27, "In": -1.83}, "in_equilibrium_with": ["the phases into which the crystal would decompose, in its place", "solid HfS₂ from the Materials Project", "solid CuInS₂ from the Materials Project", "solid HfS₃ from the Materials Project", "solid CuIn₅S₈ from the Materials Project"], "adds_to_formation_energy_eV": 0.58}}, "structure": {"cell": {"a": 7.321, "b": 7.398, "c": 10.643}, "sites": [["Cu", "4e", 0, 0.25, 0.6203], ["In", "4a", 0, 0, 0], ["Hf", "4c", 0.25, 0.25, 0.25], ["S", "8h", 0, 0.0093, 0.2546], ["S", "8i", 0.2469, 0.25, 0.0085]], "relaxed_in": "r²SCAN", "starting_structure": "a calculated one from the Alexandria database"}, "ground_state": {"method": "r²SCAN", "program": "our DFT code", "energy_above_hull_meV_per_atom": 26, "magnetic_order": "none"}, "notes_on_the_results": {"notes": ["Charges from +1 to −1 were calculated, in a supercell of 56 atoms whose images lie 10.4 Å apart. There, at one mean-value k-point, away from Γ, VASP relaxed eleven defect structures with PBEsol, and then, with r²SCAN, the best at each charge that the defect held. A relaxation stops, often at its first step in the second functional, once it is predicted to gain under 4 meV more in the first or 8 meV in the second, and that gain is counted. One that runs out of steps may have up to 50 meV left. The size correction (after Kumagai and Oba) uses a static permittivity of 16 to 31 by axis, from our DFT code's perturbation theory with r²SCAN. That functional gives this crystal a direct gap of only 0.54 eV, so the permittivity is a rough one, from a coarse k-mesh that avoids the points of high symmetry.", "Aligned by the mean electrostatic potential, HSE06's valence-band top lies 0.60 eV below r²SCAN's, and its conduction-band bottom 0.14 eV above r²SCAN's, whose gap is 0.56 eV with the supercell's settings. These values leave out spin–orbit coupling, which hardly changes the ground state's gap. Unless it is said below, a deep level stays put while those edges move, so its depth changes by that edge's shift.", "The level (+1/0) is shallow: no deeper state of its electron was found by a search that began in PBEsol, and a hydrogen-like model with a calculated band mass of 0.36 free-electron masses binds it by roughly 0.01 eV.", "At a charge of +1, it has 6 S at 2.54 to 2.58 Å, where In had 6 S at 2.59 to 2.71 Å.", "These energies put the crystal 26 meV per atom above its competing phases of other formulas, which is within the functional's error, so it is taken as level with them, which narrows the chemical potentials' range or fixes them.", "Where Hf has a partly filled d or f shell, its levels are less sure, since r²SCAN misplaces such a shell. At a charge of −1 the extra electrons spread widely from each of the search's usual starting structures that settled in PBEsol, whose conduction band lies too low. So four distorted starting structures were relaxed again at a k-point where that band lies 0.36 eV higher. None gave a settled structure with those electrons localised in the gap. A DX centre isn't ruled out.", "With the Fermi level at the valence-band top, the formation energy is 1.87 eV at a charge of −1. By these runs that charge is never stable, and in a larger cell the defect may not keep it.", "With the Fermi level less than 1.28 eV above the valence-band top its energy is below zero, so it would form until it had pushed the Fermi level back."], "on_the_method": {"known_error": "This sort of defect wasn't checked systematically, but donors' levels deeper than 0.1 eV were 0.4 eV from measured ones on average, and anion vacancies' 0.6 eV; formation energies were 0.5 eV off for Schottky and Frenkel pairs, nearly all in halides, and a like calculation of neutral oxygen vacancies was 0.8 eV off."}}, "run_times": {"this_property": ["Our DFT code, r²SCAN single point (14 atoms, 45 k-points): 16 s on 4 vCPUs (Intel Xeon).", "Our DFT code, HSE06 single point (14 atoms, 4×4×4 k-mesh): 1.7 min on 16 vCPUs (Intel Xeon).", "Our DFT code, r²SCAN single point with band energies (14 atoms, 4×4×4 k-mesh, bands at 4 k-points): 14 s on 4 vCPUs (Intel Xeon).", "Our DFT code, r²SCAN DFPT permittivity and Born charges with their ground state (14 atoms, 3×3×3 k-mesh): 4.8 min on 16 vCPUs (Intel Xeon).", "Our DFT code, r²SCAN DFPT Γ-point phonons with their ground state (14 atoms, 3×3×3 k-mesh): 13 min on 16 vCPUs (Intel Xeon).", "pydefect, finite-size charge corrections, 12 runs: 2 to 3 s each on 4 vCPUs (AMD EPYC), summing to 30 s.", "Its runs, timed or not, include those on the perfect crystal, and any on an element, but not those behind its hull of competing phases."]}}